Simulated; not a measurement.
{"formula": "KAg5F6", "space_group": "C2/m", "property": "spin–orbit splittings at the band edges", "method": {"name": "r²SCAN with spin–orbit coupling", "program": "dft", "known_error": "In our tests on 11 semiconductors with no atom heavier than tellurium, r²SCAN's split-off energies were typically 5% under the measured ones (in Carrier and Wei, arXiv:cond-mat/0403409), while its gaps are usually too narrow, and its spin splittings have had only one test against measurement (Sakano et al., arXiv:1205.3005)."}, "notes": ["The bands, and so the gap, were made self-consistent with spin–orbit coupling, with no atom moved.", "The crystal has an inversion, which with time reversal keeps every level twofold, so no band's spins are split.", "Coordinates of k are in the reciprocal axes of the conventional cell.", "The remaining notes are on the crystal's structure and ground state.", "r²SCAN puts Cu's and Ag's filled d levels too high, so such a compound's gap is typically 1 to 2 eV too narrow, and can close."], "values": {"r²SCAN_gap_without_the_coupling_eV": 0.71, "r²SCAN_gap_with_the_coupling_eV": 0.67, "valence_top_at": "near k = (0.75, 0.02, −0.29)", "conduction_bottom_at": "Γ", "valence_spin_splitting_meV": 0, "valence_spin_splitting_coefficient_α_eV_Å": 0, "conduction_spin_splitting_meV": 0, "conduction_spin_splitting_coefficient_α_eV_Å": 0}, "structure": {"cell": {"a": 6.324, "b": 9.93, "c": 5.996, "beta": 103.74}, "sites": [["K", "2a", 0, 0, 0], ["Ag", "2d", 0, 0.5, 0.5], ["Ag", "4g", 0, 0.3514, 0], ["Ag", "4h", 0, 0.1848, 0.5], ["F", "4i", 0.2383, 0, 0.7005], ["F", "8j", 0.2514, 0.321, 0.7692]], "relaxed_in": "r²SCAN", "starting_structure": "a calculated one from the Alexandria database"}, "ground_state": {"method": "r²SCAN", "program": "dft", "energy_above_hull_meV_per_atom": 32, "magnetic_order": "none"}, "notes_on_the_results": {"notes": ["Without the coupling, neither edge is a threefold level that lies clear of the other bands, so no split-off energy is given."]}, "run_times": {"this_property": ["r²SCAN+SOC single point with band energies (12 atoms, 84 k-points, with a search for the band edges over many further k-points): 35 s on 16 vCPUs (Intel Xeon)."]}}